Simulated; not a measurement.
{"layers_of": "cod", "formula": "C8H12", "series": "Only the coverage changes.", "abbreviations": {"cod": "1,5-cyclooctadiene, C8H12"}, "face": "PtSi(011)", "about": "Part of a network of reactions for the thermal atomic layer deposition of PtSi on itself. The slab was cut from the crystal at rev-vdW-DF2's lattice (a = 5.657, b = 3.626, c = 5.967 Å), and is 8.2 Å thick, with its lowest 50% of atoms held and Si outermost. In rev-vdW-DF2 it had the lowest surface energy of 37 endings of 9 low-index faces that aren't polar, each in its smallest cell, at chemical potentials midway between those of the film's equilibria with its two neighbouring solids. In rev-vdW-DF2's tests of this slab with Cl, CO and an adatom, a finer k-mesh than the energies' moved an energy of adsorption by up to 0.02 eV (1.4%), and more held layers by 0.11 eV (9.7%), where the percentages are of those energies' mean size.", "method": "Plane-wave PAW DFT in our DFT code. rev-vdW-DF2 made the structures and vibrations, from starts that learned potentials proposed, and r²SCAN+rVV10, optB88-vdW and RPBE are single points on those structures. optB88-vdW is close kin to rev-vdW-DF2, so their agreement shows little. RPBE has no dispersion, so it binds large fragments too weakly, to the slab and to each other. A star marks what is adsorbed. Energies are electronic, with no zero-point energy unless they say so. PET-MAD ran with D3 dispersion. The slab is Pt48Si48, with its lowest 48 atoms held, in a cell of 1.58 nm² by 27.5 Å, with a dipole correction. Its k-mesh is 2×2 shifted for structures and 2×2 shifted for energies, which are extrapolated from a Gaussian smearing of 0.2 eV. Each energy had a search for lower electronic states. rev-vdW-DF2's also tested for a magnet, and the other methods have spin only where it found one. Each layer is the lowest that was found with every copy whole and touching the slab, and with no atom of the slab over about 1.8 Å from its site. It has to repeat with the cell, so an order that doesn't fit is missed. Copies may not come within bonding distance, of about 1.25 single bonds, except by metal, Si or B atoms, or as bare P. Nothing here tests a layer against breaking up, or against a compound of the film. The cell holds only a few copies, and some counts can't pack evenly in it. So where the binding jumps, and by how much, depends on the cell as well as on the ligand. ", "known_errors": ["Against 9 binding energies of H, O and small molecules on Ru, Rh and Ir, derived from measurements, the mean absolute error was 0.33 eV (29% of the mean size) in rev-vdW-DF2, 0.49 (43%) in r²SCAN+rVV10, 0.33 (29%) in optB88-vdW and 0.29 (25%) in RPBE. In rev-vdW-DF2, all of them were too strong. RPBE's error is mostly that of NH₃ and two alkanes, which it binds too weakly or not at all. In rev-vdW-DF2, 7 differences between them of over 0.2 eV (0.61 on average) were 25% off, and 100% had the right sign. So rev-vdW-DF2 missed our pass mark (0.2 eV and 25%, with differences under 50% off and 85% right in sign). Trends between faces are barely tested. No measured case had a halogen, a precursor or a large ligand, or was on Mo or a compound.", "Against the 7 densest layers seen in vacuum on Ru and Rh, the mean absolute error was 0.10 of a layer (17% of the mean size) in rev-vdW-DF2, 0.14 (23%) in r²SCAN+rVV10, 0.10 (17%) in optB88-vdW and 0.08 (14%) in RPBE. Ours end where one more molecule binds by under 30 kT, partly at assumed temperatures, and Cl's and Br's were 56% and 31% too dense in rev-vdW-DF2, though slow sticking may limit the measured ones. Against 2 measured falls of binding with coverage on Ru, the mean absolute error was 0.18 eV (41% of the mean size) in rev-vdW-DF2, 0.15 (34%) in r²SCAN+rVV10, 0.18 (40%) in optB88-vdW and 0.07 (16%) in RPBE. So rev-vdW-DF2 met our pass mark (20% in the layers, and 0.2 eV and 50% in the falls). No measured case was of a large ligand, or on Mo or a compound.", "For 42 random fragments and faces, a search twice as long from another seed differed by 0.010 eV a copy on average over 216 counts (4% of their mean change with coverage), and 0.24 at worst, where no atom of the slab had moved by over 0.8 Å. Where one had, it was 0.037 eV a copy on average over 69 counts (11% of their mean change with coverage), and 0.23 at worst.", "In 54 random cases with no spin in the narrower cells, VASP's r²SCAN+rVV10 gave the changes in a copy's mean energy with coverage within 0.011 eV of this program's on average (2.4% of their mean size), and 0.05 eV at worst."], "search": "At each count the learned potential PET-MAD began 64 to 112 relaxations, of ordered and random arrangements and of changes to the lowest. Another learned potential also ranked the lowest, with short anneals. DFT relaxed up to 5 of each count, and a lower one may exist.", "reaction": "cod(g) → cod*", "how_to_read": "A further copy's energy is the mean for those added since the row before. Structures have z from the clean slab's highest atom, and leave out H. Distances between copies leave out H.", "clean_face_in_rev-vdW-DF2": {"sides_Å": [[13.3, 0.0], [-5.96, 11.88]], "repeats_of_its_smallest_cell": 4, "work_function_eV": 5.07, "highest_atoms_Å": "Si 3.23 7.17 -1.88; Si -1.58 10.14 -1.88; Si 8.04 4.20 -1.88; Si -0.44 1.22 -1.88; Si 4.39 10.55 -1.88; Si 5.53 1.64 -1.88; Si 9.20 7.59 -1.88; Si 0.72 4.61 -1.88; Pt 5.21 8.37 -1.12; Pt 0.40 11.34 -1.12; Pt 10.02 5.40 -1.12; Pt 1.54 2.43 -1.12; Pt 10.53 0.98 -1.12; Pt 5.72 3.95 -1.12; Pt -3.91 9.89 -1.12; Pt 0.90 6.92 -1.12; Pt 7.83 1.90 -0.97; Pt 3.02 4.87 -0.96; Pt 6.69 10.82 -0.96; Pt -1.80 7.84 -0.97; Pt 2.43 9.34 -0.97; Pt 3.58 0.42 -0.97; Pt 7.24 6.37 -0.97; Pt -1.24 3.40 -0.97; Si 0.15 9.08 0.00; Si 1.30 0.17 0.00; Si 4.96 6.11 0.00; Si 9.77 3.14 0.00; Si 2.66 11.63 0.00; Si 3.81 2.72 0.00; Si 7.48 8.66 0.00; Si -1.00 5.69 -0.01"}, "layers": [{"copies": 1, "per_nm²": 0.6, "each_further_copy_eV": {"rev-vdW-DF2": -1.93, "r²SCAN+rVV10": -2.28, "optB88-vdW": -1.96, "RPBE": -0.98, "range": "1.30 eV, 73% of their mean size (0.35 eV without RPBE)", "signs": "agree"}, "in_rev-vdW-DF2": {"copies_by_their_bonds": {"C to 1 Si (×2)": 1}, "bonds_to_the_slab_Å": {"C–Si": "1.95"}, "mean_bader_charge_e": -1.08, "work_function_eV": 4.67, "largest_move_of_a_slab_atom_Å": 0.25, "structure_Å": "C 5.49 8.42 4.63; C 6.83 8.33 4.66; C 7.62 7.21 4.06; C 7.98 7.49 2.58; C 6.76 7.92 1.74; C 5.58 6.88 1.76; C 4.35 7.36 2.55; C 4.55 7.38 4.09"}}, {"copies": 2, "per_nm²": 1.3, "each_further_copy_eV": {"rev-vdW-DF2": -1.98, "r²SCAN+rVV10": -2.3, "optB88-vdW": -2.04, "RPBE": -0.84, "range": "1.46 eV, 82% of their mean size (0.32 eV without RPBE)", "signs": "agree"}, "mean_of_all_copies_eV": {"rev-vdW-DF2": -1.95, "r²SCAN+rVV10": -2.29, "optB88-vdW": -2.0, "RPBE": -0.91}, "in_rev-vdW-DF2": {"copies_by_their_bonds": {"C to 1 Si (×2)": 2}, "bonds_to_the_slab_Å": {"C–Si": "1.95 to 1.96"}, "to_the_nearest_other_copy_Å": "4.22", "mean_bader_charge_e": -1.1, "work_function_eV": 4.42, "largest_move_of_a_slab_atom_Å": 0.28, "structure_Å": "C 5.58 4.17 4.64; C 4.90 5.32 4.68; C 3.56 5.54 4.05; C 3.68 6.00 2.58; C 4.61 5.12 1.74; C 4.20 3.60 1.75; C 5.17 2.71 2.54; C 5.08 2.86 4.08; C 2.04 9.47 4.69; C 0.70 9.53 4.70; C -0.10 10.60 4.04; C -0.44 10.24 2.57; C 0.78 9.82 1.75; C 1.94 10.88 1.75; C 3.17 10.46 2.57; C 2.97 10.51 4.11"}}, {"copies": 3, "per_nm²": 1.9, "each_further_copy_eV": {"rev-vdW-DF2": -2.04, "r²SCAN+rVV10": -2.33, "optB88-vdW": -2.15, "RPBE": -0.86, "range": "1.47 eV, 80% of their mean size (0.29 eV without RPBE)", "signs": "agree"}, "mean_of_all_copies_eV": {"rev-vdW-DF2": -1.98, "r²SCAN+rVV10": -2.3, "optB88-vdW": -2.05, "RPBE": -0.89}, "in_rev-vdW-DF2": {"copies_by_their_bonds": {"C to 1 Si (×2)": 3}, "bonds_to_the_slab_Å": {"C–Si": "1.95 to 1.96"}, "to_the_nearest_other_copy_Å": "4.16 to 4.18", "mean_bader_charge_e": -1.12, "work_function_eV": 4.26, "largest_move_of_a_slab_atom_Å": 0.27, "structure_Å": "C 3.16 0.63 4.71; C 1.83 0.71 4.72; C 1.04 1.78 4.02; C 0.70 1.37 2.57; C 1.92 0.92 1.75; C 3.08 1.98 1.74; C 4.31 1.56 2.58; C 4.11 1.64 4.11; C 0.79 7.22 4.66; C 0.09 8.36 4.68; C -1.27 8.53 4.07; C -1.17 8.97 2.59; C -0.23 8.09 1.76; C -0.60 6.57 1.78; C 0.40 5.71 2.59; C 0.31 5.90 4.12; C 10.28 1.15 4.72; C 9.61 2.31 4.74; C 8.29 2.54 4.08; C 8.45 3.01 2.61; C 9.38 2.12 1.78; C 8.97 0.60 1.78; C 9.91 -0.30 2.60; C 9.78 -0.15 4.13"}}, {"copies": 4, "per_nm²": 2.5, "each_further_copy_eV": {"rev-vdW-DF2": -2.12, "r²SCAN+rVV10": -2.4, "optB88-vdW": -2.26, "RPBE": -0.75, "range": "1.65 eV, 88% of their mean size (0.28 eV without RPBE)", "signs": "agree"}, "mean_of_all_copies_eV": {"rev-vdW-DF2": -2.02, "r²SCAN+rVV10": -2.32, "optB88-vdW": -2.1, "RPBE": -0.86}, "in_rev-vdW-DF2": {"copies_by_their_bonds": {"C to 1 Si (×2)": 4}, "bonds_to_the_slab_Å": {"C–Si": "1.95 to 1.96"}, "to_the_nearest_other_copy_Å": "4.17", "mean_bader_charge_e": -1.13, "work_function_eV": 4.13, "largest_move_of_a_slab_atom_Å": 0.28, "structure_Å": "C 11.56 3.58 4.75; C 10.22 3.67 4.74; C 9.45 4.75 4.04; C 9.13 4.35 2.57; C 10.35 3.88 1.78; C 11.54 4.92 1.78; C 12.74 4.49 2.63; C 12.52 4.58 4.16; C 5.36 4.20 4.75; C 4.68 5.35 4.74; C 3.37 5.56 4.04; C 3.57 6.01 2.57; C 4.53 5.11 1.78; C 4.13 3.59 1.79; C 5.06 2.71 2.64; C 4.89 2.89 4.17; C -4.28 10.13 4.76; C -4.96 11.29 4.74; C -6.26 11.50 4.04; C -6.06 11.95 2.57; C -5.10 11.05 1.78; C -5.50 9.53 1.79; C -4.57 8.65 2.65; C -4.75 8.82 4.17; C 1.92 9.53 4.76; C 0.59 9.62 4.74; C -0.18 10.70 4.03; C -0.50 10.30 2.57; C 0.72 9.83 1.78; C 1.91 10.87 1.78; C 3.11 10.43 2.63; C 2.89 10.53 4.16"}}, {"copies": 5, "per_nm²": 3.2, "each_further_copy_eV": {"rev-vdW-DF2": 0.07, "r²SCAN+rVV10": -0.2, "optB88-vdW": -0.14, "RPBE": 3.06, "range": "3.26 eV, 376% of their mean size (0.27 eV without RPBE)", "signs": "differ"}, "mean_of_all_copies_eV": {"rev-vdW-DF2": -1.6, "r²SCAN+rVV10": -1.9, "optB88-vdW": -1.71, "RPBE": -0.07}, "in_rev-vdW-DF2": {"copies_by_their_bonds": {"C to 1 Si (×2)": 3, "C to 1 Pt; C to 1 Si": 1, "C to 1 Si": 1}, "bonds_to_the_slab_Å": {"C–Pt": "2.27", "C–Si": "1.89 to 2.22"}, "to_the_nearest_other_copy_Å": "3.43 to 3.58", "mean_bader_charge_e": -0.84, "work_function_eV": 3.88, "largest_move_of_a_slab_atom_Å": 0.77, "structure_Å": "C -1.97 3.79 4.81; C -3.30 4.00 4.72; C -3.94 5.08 3.90; C -4.19 4.66 2.42; C -2.98 4.01 1.75; C -1.74 4.97 1.76; C -0.62 4.46 2.67; C -0.90 4.65 4.19; C 8.41 0.00 1.74; C 7.97 1.46 1.57; C 6.66 1.84 2.24; C 6.72 1.82 3.79; C 6.81 0.46 4.43; C 7.94 -0.24 4.63; C 9.29 0.19 4.14; C 9.56 -0.30 2.69; C -1.51 8.87 4.88; C -0.24 8.51 5.10; C 0.75 7.83 4.19; C 0.42 7.73 2.69; C 0.38 9.11 2.08; C -0.67 10.01 2.15; C -2.07 9.78 2.56; C -2.34 8.70 3.63; C 2.23 0.56 4.96; C 0.99 0.12 4.70; C -0.02 0.92 3.94; C 0.02 0.65 2.42; C 1.42 0.69 1.80; C 2.25 1.98 1.98; C 3.30 1.97 3.11; C 2.77 1.90 4.56; C 4.65 8.30 4.62; C 5.91 8.74 4.73; C 7.10 7.93 4.32; C 7.51 8.15 2.85; C 6.40 8.04 1.80; C 5.51 6.75 1.80; C 4.17 6.87 2.56; C 4.26 6.95 4.10"}}, {"copies": 6, "per_nm²": 3.8, "each_further_copy_eV": {"rev-vdW-DF2": 1.72, "r²SCAN+rVV10": 1.51, "optB88-vdW": 1.65, "RPBE": 5.5, "range": "3.99 eV, 154% of their mean size (0.21 eV without RPBE)", "signs": "agree"}, "mean_of_all_copies_eV": {"rev-vdW-DF2": -1.05, "r²SCAN+rVV10": -1.33, "optB88-vdW": -1.15, "RPBE": 0.86}, "in_rev-vdW-DF2": {"copies_by_their_bonds": {"C to 1 Pt; C to 1 Si": 4, "C to 1 Si (×2)": 2}, "bonds_to_the_slab_Å": {"C–Pt": "2.23 to 2.29", "C–Si": "1.91 to 2.02"}, "to_the_nearest_other_copy_Å": "3.01 to 3.31", "mean_bader_charge_e": -0.83, "work_function_eV": 4.0, "largest_move_of_a_slab_atom_Å": 0.48, "structure_Å": "C -0.77 1.68 4.55; C -0.24 2.91 4.43; C 0.91 3.31 3.57; C 0.56 3.64 2.09; C -0.30 2.58 1.41; C 0.37 1.19 1.51; C -0.48 0.23 2.34; C -0.39 0.38 3.88; C 4.88 1.39 4.93; C 4.28 0.22 4.72; C 3.09 0.02 3.83; C 3.27 -0.32 2.33; C 4.02 0.69 1.47; C 3.87 2.18 1.77; C 4.88 2.82 2.73; C 4.57 2.70 4.25; C 8.67 7.44 4.93; C 8.32 6.17 4.67; C 7.27 5.75 3.69; C 7.70 5.40 2.25; C 8.10 6.56 1.32; C 7.74 7.99 1.72; C 8.63 8.75 2.72; C 8.17 8.65 4.20; C 4.42 7.20 4.78; C 4.59 8.51 4.57; C 4.09 9.42 3.48; C 4.77 9.40 2.09; C 4.33 8.25 1.20; C 4.53 6.81 1.63; C 3.40 6.25 2.52; C 3.79 6.09 3.99; C -0.75 6.77 1.84; C -0.85 8.32 1.71; C -0.49 9.10 3.00; C 0.76 8.64 3.73; C 0.76 7.46 4.66; C -0.20 6.56 4.91; C -1.59 6.53 4.34; C -1.73 6.15 2.85; C 9.25 1.40 5.18; C 8.55 0.30 4.91; C 7.47 0.29 3.88; C 7.78 -0.12 2.45; C 8.92 0.57 1.70; C 8.99 2.13 1.77; C 9.80 2.64 2.98; C 9.15 2.68 4.39"}}, {"copies": 7, "per_nm²": 4.4, "mean_of_all_copies_eV": {"rev-vdW-DF2": 0.15, "r²SCAN+rVV10": -0.15, "optB88-vdW": 0.04, "RPBE": 2.31}, "in_rev-vdW-DF2": {"copies_by_their_bonds": {"C to 1 Si (×2)": 2, "C to 1 Pt; C to 1 Si": 2, "no bond to the slab": 1, "C to 1 Pt and 1 Si; C to 1 Si": 1, "C to 1 Si": 1}, "bonds_to_the_slab_Å": {"C–Pt": "2.18 to 2.33", "C–Si": "1.90 to 2.39"}, "to_the_nearest_other_copy_Å": "2.75 to 3.06", "mean_bader_charge_e": -0.69, "work_function_eV": 3.72, "moment_of_the_cell_μB": 0.8, "largest_move_of_a_slab_atom_Å": 0.88, "structure_Å": "C 4.23 2.50 5.43; C 5.02 3.54 5.69; C 5.30 4.77 4.88; C 4.71 5.04 3.47; C 5.02 4.27 2.15; C 3.99 3.15 1.87; C 3.94 1.97 2.85; C 3.33 2.34 4.24; C 4.71 9.69 4.62; C 4.10 8.52 4.41; C 3.00 8.40 3.41; C 3.19 7.97 1.94; C 3.52 9.11 0.96; C 3.39 10.50 1.47; C 4.64 10.89 2.28; C 4.50 10.94 3.82; C -0.11 1.82 5.09; C 0.06 0.54 5.44; C 0.56 -0.62 4.65; C 1.23 -0.34 3.30; C 0.29 -0.11 2.18; C -0.07 1.14 1.81; C 0.59 2.29 2.47; C 0.09 2.67 3.88; C 8.35 7.15 4.91; C 8.61 5.96 4.37; C 7.81 5.42 3.25; C 8.29 5.49 1.82; C 8.04 6.83 1.15; C 7.10 7.89 1.71; C 7.34 8.65 3.02; C 7.22 7.97 4.40; C -2.13 10.53 4.34; C -0.84 10.83 4.48; C 0.21 9.88 4.05; C 0.43 9.79 2.53; C -0.66 9.66 1.48; C -1.66 8.55 1.54; C -2.89 8.91 2.32; C -2.62 9.20 3.84; C -0.59 6.71 5.37; C 0.74 6.73 5.46; C 1.63 5.69 4.84; C 1.57 5.56 3.25; C 0.44 6.21 2.56; C -0.78 5.51 2.18; C -1.88 5.78 3.25; C -1.38 5.61 4.72; C 9.32 1.63 5.04; C 8.06 1.20 4.86; C 7.10 1.82 3.90; C 7.13 1.36 2.42; C 8.54 1.22 1.88; C 9.27 2.56 1.82; C 10.40 2.59 2.84; C 9.94 2.79 4.31"}}], "denser_layers": "With 8 copies DFT's relaxations left no such layer: two copies came within bonding distance (1 start). Beyond 5 in the cell further copies are unbound against cod(g) in every method, so those rows are forced packings. A real layer may saturate well before that, or take up more by rebuilding the face further.", "unevenness": "In rev-vdW-DF2 these counts lie above patches of a thinner and a denser layer: 2 (0.13 eV a cell). Either the copies gather into islands, or the denser layer rebuilds the face, or the cell or the search missed a lower arrangement.", "whether_the_methods_agree_on_further_copies": {"margin_eV": 0.05, "on_each_member's_sign": {"agree": 5, "disagree": 1}, "on_each_pair's_order": {"agree": 9, "disagree": 5, "too_close_to_tell": 1}}, "doubts": ["Some of these results are doubtful; see the notes after them."], "notes_on_the_results": {"doubts": ["With 7 in the cell, atoms of the slab move by up to 0.9 Å, which the listed structures don't show. So those energies include a lifting of atoms or a rebuilding of the face, which wasn't searched for itself. They can lie several eV a cell above the lowest, so no further copy's energy is listed between such a row and the next."]}, "run_times": ["a search for a fragment's layers with the learned potential PET-MAD (256 atoms): 9,895 s on 16 vCPUs (AMD EPYC).", "anneals by molecular dynamics, and relaxations with a learned potential, and not DFT, 8 runs (116 to 256 atoms): 106 to 161 s each on one shared H100.", "relaxations with a learned potential, and not DFT, 8 runs (116 to 256 atoms): 1 to 3 s each on one shared H100.", "rev-vdW-DF2 relaxation of a slab in our DFT code, 32 runs (96 to 256 atoms): 43 to 698 s each on 16 vCPUs (AMD EPYC, Intel Xeon).", "rev-vdW-DF2 single point on a slab in our DFT code, with a search for lower electronic states, 9 runs (96 to 236 atoms): 36 to 538 s each on 16 vCPUs (AMD EPYC, Intel Xeon).", "r²SCAN+rVV10 single point on a slab in our DFT code, with a search for lower electronic states, 7 runs (96 to 216 atoms): 139 to 256 s each on 16 vCPUs (AMD EPYC, Intel Xeon).", "optB88-vdW single point on a slab in our DFT code, with a search for lower electronic states, 7 runs (96 to 216 atoms): 39 to 101 s each on 16 vCPUs (AMD EPYC).", "RPBE single point on a slab in our DFT code, with a search for lower electronic states, 7 runs (96 to 216 atoms): 25 to 71 s each on 16 vCPUs (AMD EPYC).", "rev-vdW-DF2 relaxation of a slab in our DFT code (236 atoms): 397 s on 32 vCPUs (AMD EPYC).", "rev-vdW-DF2 single point on a slab in our DFT code, with a search for lower electronic states (236 atoms): 281 s on 32 vCPUs (AMD EPYC).", "r²SCAN+rVV10 single point on a slab in our DFT code, with a search for lower electronic states (236 atoms): 216 s on 32 vCPUs (AMD EPYC).", "optB88-vdW single point on a slab in our DFT code, with a search for lower electronic states (236 atoms): 165 s on 32 vCPUs (AMD EPYC).", "RPBE single point on a slab in our DFT code, with a search for lower electronic states (236 atoms): 281 s on 32 vCPUs (AMD EPYC)."]}